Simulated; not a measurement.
{"formula": "Fe4Ni3", "space_group": "P6/mmm", "property": "orbital make-up of the electronic states", "method": {"name": "r²SCAN, with Löwdin's projections of the states", "program": "our DFT code", "known_error": "In our tests on 61 crystals, our DFT code and VASP agreed within 0.05 eV on a centre and 1 point on a share nine times in ten, but another choice of orbitals often changes a share by 10 to 60% of itself, and typically moves a centre by 0.1 eV, or by 0.3 for an early metal's d and 0.7 for a metal's p."}, "notes": ["Our DFT code projects the states on free atoms' orbitals, made orthogonal by Löwdin's method, and our own script averages over energy, so counts and shares are approximate.", "A shell's centre is the mean energy of the middle 80% of its filled states, over all its element's atoms, and its marks are the means around their 10% and 90% points. Its count includes its share of the bonds, so a formally empty shell has one too.", "Energies are from the Fermi level, and states are counted down to −12 eV. A shell may have gaps between its marks, so its centre is a mean and needn't be a level. Weight in a distant band can pull a mark far out, and the centre too.", "Densities of states are of both spins, and are converged to about 5%, except beside narrow peaks and in dips. Those at the Fermi level are averaged over about 0.1 eV, so beside a steep edge they take in its tail.", "The rest of the states lies in shells that aren't named, such as most elements' outer s, or in no orbital, as between the atoms. Most metals' empty p shells aren't projected on, so their neighbours' counts and shares take in part of that weight.", "The remaining notes are on the crystal's structure and ground state.", "r²SCAN puts the magnetic metals Cr, Fe and Co too low in energy beside many of their compounds, so one that has been made can seem unstable, most of all where that element is among its competing phases.", "r²SCAN can give a metal moments that are too large, or that the real one lacks, and can choose the wrong order."], "caution": "The crystal's structure or ground state is in some doubt; see the notes after the results.", "values": {"filled_shells": {"Fe 3d": {"electrons_per_atom": 6.7, "centre_eV": -3.02, "lower_mark_eV": -5.0, "upper_mark_eV": -1.0}, "Ni 3d": {"electrons_per_atom": 8.8, "centre_eV": -2.53, "lower_mark_eV": -4.5, "upper_mark_eV": -0.9}}, "states_at_the_fermi_level_per_eV_per_atom": 0.48, "mean_states_per_eV_per_atom_in_ranges_from_the_fermi_level": {"−1.5 to 0 eV": 1.1, "−0.3 to 0 eV": 0.61, "0 to 0.3 eV": 0.57, "0 to 1.5 eV": 0.89}, "shares_at_the_fermi_level_percent": {"Fe 3d": 51, "Ni 3d": 28, "the rest": 21}, "states_at_the_fermi_level_per_eV_per_atom_of_its_element": {"Fe 3d": 0.43, "Ni 3d": 0.31}}, "structure": {"cell": {"a": 4.565, "c": 4.488}, "sites": [["Fe", "2c", "1/3", "2/3", 0], ["Fe", "2e", 0, 0, 0.2448], ["Ni", "3g", 0.5, 0, 0.5]], "relaxed_in": "r²SCAN", "starting_structure": "a calculated one from the Alexandria database"}, "ground_state": {"method": "r²SCAN", "program": "our DFT code", "energy_above_hull_meV_per_atom": 87, "magnetic_order": "ferromagnetic"}, "notes_on_the_results": {"notes": ["Within 1.5 eV of the Fermi level the density of states, per eV and atom and averaged over about 0.1 eV, is highest (2.50) at the lower end of that range. Within 1.5 eV of the Fermi level it is lowest (0.48) at the Fermi level.", "The remaining notes are on the crystal's structure and ground state.", "Another structure of this formula, one from Alexandria in space group P-1, lies 58 meV per atom below the crystal."]}, "run_times": {"this_property": ["Our DFT code, r²SCAN single point with density of states (7 atoms, 648 k-points, 4,335-point k-mesh for the density of states, spin-polarised): 24 s on 16 vCPUs (AMD EPYC)."]}}